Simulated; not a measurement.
{"formula": "MnCoNi14", "space_group": "Amm2", "property": "orbital make-up of the electronic states", "method": {"name": "r²SCAN, with Löwdin's projections of the states", "program": "our DFT code", "known_error": "In our tests on 61 crystals, our DFT code and VASP agreed within 0.05 eV on a centre and 1 point on a share nine times in ten, but another choice of orbitals often changes a share by 10 to 60% of itself, and typically moves a centre by 0.1 eV, or by 0.3 for an early metal's d and 0.7 for a metal's p."}, "notes": ["Our DFT code projects the states on free atoms' orbitals, made orthogonal by Löwdin's method, and our own script averages over energy, so counts and shares are approximate.", "A shell's centre is the mean energy of the middle 80% of its filled states, over all its element's atoms, and its marks are the means around their 10% and 90% points. Its count includes its share of the bonds, so a formally empty shell has one too.", "Energies are from the Fermi level, and states are counted down to −12 eV. A shell may have gaps between its marks, so its centre is a mean and needn't be a level. Weight in a distant band can pull a mark far out, and the centre too.", "Densities of states are of both spins, and are converged to about 5%, except beside narrow peaks and in dips. Those at the Fermi level are averaged over about 0.1 eV, so beside a steep edge they take in its tail.", "The rest of the states lies in shells that aren't named, such as most elements' outer s, or in no orbital, as between the atoms. Most metals' empty p shells aren't projected on, so their neighbours' counts and shares take in part of that weight.", "The remaining notes are on the crystal's structure and ground state.", "r²SCAN puts the magnetic metals Cr, Fe and Co too low in energy beside many of their compounds, so one that has been made can seem unstable, most of all where that element is among its competing phases.", "r²SCAN can give a metal moments that are too large, or that the real one lacks, and can choose the wrong order."], "structure": {"cell": {"a": 8.098, "b": 4.942, "c": 8.563}, "sites": [["Mn", "2a", 0, 0, 0], ["Co", "2a", 0, 0, 0.4989], ["Ni", "2b", 0.5, 0, 0.1693], ["Ni", "2b", 0.5, 0, 0.6684], ["Ni", "4c", 0.2475, 0, 0.3364], ["Ni", "4c", 0.2522, 0, 0.8356], ["Ni", "4d", 0, 0.2494, 0.7495], ["Ni", "4e", 0.5, 0.2489, 0.4173], ["Ni", "8f", 0.2514, 0.2489, 0.5857]], "relaxed_in": "r²SCAN", "starting_structure": "a calculated one from the Alexandria database"}, "values": {"filled_shells": {"Mn 3d": {"electrons_per_atom": 5.7, "centre_eV": -2.66, "lower_mark_eV": -4.9, "upper_mark_eV": -0.9}, "Co 3d": {"electrons_per_atom": 7.7, "centre_eV": -2.81, "lower_mark_eV": -4.9, "upper_mark_eV": -0.8}, "Ni 3d": {"electrons_per_atom": 8.8, "centre_eV": -2.35, "lower_mark_eV": -4.3, "upper_mark_eV": -0.8}}, "states_at_the_fermi_level_per_eV_per_atom": 1.03, "mean_states_per_eV_per_atom_in_ranges_from_the_fermi_level": {"−1.5 to 0 eV": 1.76, "−0.3 to 0 eV": 1.04, "0 to 0.3 eV": 1.06, "0 to 1.5 eV": 0.68}, "shares_at_the_fermi_level_percent": {"Ni 3d": 83, "Co 3d": 6, "Mn 3d": 2, "the rest": 9}, "states_at_the_fermi_level_per_eV_per_atom_of_its_element": {"Mn 3d": 0.25, "Co 3d": 0.97, "Ni 3d": 0.98}}, "ground_state": {"method": "r²SCAN", "program": "our DFT code", "energy_above_hull_meV_per_atom": 38, "magnetic_order": "ferromagnetic"}, "notes_on_the_results": {"notes": ["Within 1.5 eV of the Fermi level the density of states, per eV and atom and averaged over about 0.1 eV, is highest (3.03) at −1.20 eV. Within 1.5 eV of the Fermi level it is lowest (0.28) at the upper end of that range."]}, "run_times": {"this_property": ["Our DFT code, r²SCAN single point with density of states (16 atoms, 320 k-points, 1,800-point k-mesh for the density of states, spin-polarised): 9.5 min on 16 vCPUs (Intel Xeon)."]}}